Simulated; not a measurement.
{"formula": "C12H8ClN3OS", "space_group": "P-1", "property": "relaxed structure and formation energy", "method": {"name": "r²SCAN+rVV10", "program": "dft", "known_error": "On molecular and organic crystals with hydrogen in our tests, none with a Hubbard U, it put 14 formation energies 0.1 eV per atom below their measured enthalpies, and made volumes 5% too small, on average. Its competing phases and elements may have used any of our builds. Put on one zero, their energies agreed within 0.13 meV per atom in nine of ten, but about one magnetic run in fifty ended in another state."}, "notes": ["The hull is built from a list of measured and predicted phases of these elements, in the same method. Most of those were relaxed by a learned potential and then loosely by DFT, which in a few left the potential's cell as it was.", "The formation energy leaves out zero-point energy, which matters with so much hydrogen, and in our tests those of compounds rich in N–H bonds lay 0.06 to 0.19 eV per atom below their measured enthalpies.", "The cohesive energy is relative to free atoms, and not to free molecules.", "An organic compound can lie far above the hull and still keep, since its bonds change only over high barriers.", "The groups are judged by their atoms' distances, and leave out bonds to metals.", "A label such as C1 counts that element's sites, in the structure's order.", "The formation energy is relative to graphite, H₂ molecules, O₂ molecules, N₂ molecules, orthorhombic S₈ and Cl₂ molecules.", "Our list of phases has no other structure of this formula, so none was compared.", "In a crystal of molecules, the gap in r²SCAN+rVV10 was typically 35 to 45% narrower than by G₀W₀ in our tests."], "values": {"formation_energy_eV_per_atom": -0.015, "energy_above_hull_meV_per_atom": 325, "cohesive_energy_eV_per_atom": 5.12, "band_gap_eV": 2.92, "gap_is_direct": false, "least_direct_gap_eV": 2.98, "density_g_per_cm3": 1.56, "volume_Å3_per_atom": 11.37, "magnetic_order": "none", "covalent_groups_of_non_metals_per_formula_unit": {"C12H8ClN3OS": 1}, "dimensions_of_bonding": 0, "is_polar": false, "nearest_neighbours_Å": {"H–N": 1.03, "C–H": 1.08, "C–N": 1.31, "C–C": 1.36, "C–O": 1.36, "C–S": 1.67, "C–Cl": 1.74}, "neighbours": {"C1, C5, C8, C9, C11 and C12": "1 H at 1.08 Å and 2 C at 1.36 to 1.42 Å (C–C–C 106 to 119°)", "C2": "2 N at 1.31 and 1.38 Å and 1 C at 1.43 Å", "C3": "2 C at 1.37 and 1.43 Å and 1 O at 1.37 Å", "C4": "2 N at 1.35 and 1.38 Å (103° apart) and 1 S at 1.67 Å", "C6": "2 C at 1.39 Å and 1 N at 1.43 Å", "C7": "1 H at 1.08 Å, 1 O at 1.36 Å and 1 C at 1.36 Å (O–C–C 110°)", "C10": "2 C at 1.39 Å (122° apart) and 1 Cl at 1.74 Å", "H1": "1 N at 1.03 Å, facing 1 S at 2.28 Å (N–H···S 168°)", "H2, H3, H4, H5, H6, H7 and H8": "1 C at 1.08 Å", "O": "2 C at 1.36 and 1.37 Å (107° apart)", "N1": "1 H at 1.03 Å, 1 C at 1.35 Å and 1 N at 1.36 Å (C–N–N 114°)", "N2": "3 C (2 at 1.38 and 1 at 1.43 Å)", "N3": "1 C at 1.31 Å and 1 N at 1.36 Å (C–N–N 105°)", "S": "1 C at 1.67 Å", "Cl": "1 C at 1.74 Å"}, "lowest_mixture_of_other_formulas": [{"formula": "C", "share_of_atoms": 0.451}, {"formula": "NH4Cl", "space_group": "P-43m", "share_of_atoms": 0.231, "formation_energy_eV_per_atom": -0.706, "structure_is_from": "the Materials Project"}, {"formula": "NH4CH2O2N", "space_group": "Ibam", "share_of_atoms": 0.121, "formation_energy_eV_per_atom": -0.731, "structure_is_from": "the Materials Project"}, {"formula": "(NH4)2S5", "space_group": "P2_1/c", "share_of_atoms": 0.103, "formation_energy_eV_per_atom": -0.3, "structure_is_from": "the Materials Project"}, {"formula": "(NH4)2SO4", "space_group": "Pna2_1", "share_of_atoms": 0.062, "formation_energy_eV_per_atom": -0.92, "structure_is_from": "the Materials Project"}, {"formula": "N2", "space_group": "P4_2/mnm", "share_of_atoms": 0.033, "formation_energy_eV_per_atom": -0.047, "structure_is_from": "the Materials Project"}], "energy_above_that_mixture_meV_per_atom": 325}, "structure": {"cell": {"a": 8.453, "b": 8.546, "c": 9.136, "alpha": 91.46, "beta": 89, "gamma": 116.31}, "sites": [["C", "2i", 0.0007, 0.3089, 0.2654], ["C", "2i", 0.0395, 0.4301, 0.8344], ["C", "2i", 0.086, 0.606, 0.7943], ["C", "2i", 0.1085, 0.8581, 0.1377], ["C", "2i", 0.1228, 0.87, 0.7296], ["C", "2i", 0.2713, 0.7157, 0.2597], ["C", "2i", 0.2757, 0.8822, 0.7867], ["C", "2i", 0.3157, 0.7764, 0.4028], ["C", "2i", 0.3719, 0.6538, 0.1771], ["C", "2i", 0.4375, 0.289, 0.6176], ["C", "2i", 0.4639, 0.7752, 0.4653], ["C", "2i", 0.482, 0.3509, 0.7603], ["H", "2i", 0.1108, 0.1474, 0.9802], ["H", "2i", 0.0993, 0.9754, 0.6896], ["H", "2i", 0.1369, 0.3654, 0.2976], ["H", "2i", 0.2357, 0.8247, 0.4652], ["H", "2i", 0.3343, 0.6064, 0.066], ["H", "2i", 0.4042, 0.9879, 0.8075], ["H", "2i", 0.403, 0.4011, 0.8216], ["H", "2i", 0.5021, 0.8224, 0.5766], ["O", "2i", 0.2557, 0.7228, 0.8269], ["N", "2i", 0.055, 0.2096, 0.9188], ["N", "2i", 0.1182, 0.7141, 0.1949], ["N", "2i", 0.1461, 0.385, 0.9049], ["S", "2i", 0.2652, 0.0643, 0.1374], ["Cl", "2i", 0.2512, 0.2909, 0.5417]], "relaxed_in": "r²SCAN+rVV10", "before_relaxation": {"source": "a measured one from the Crystallography Open Database", "space_group": "P-1", "cell": {"a": 8.524, "b": 8.64, "c": 9.307, "alpha": 91.43, "beta": 90.25, "gamma": 116.06}, "sites": [["C", "2i", 0.0019, 0.3156, 0.2658], ["C", "2i", 0.0399, 0.4272, 0.8359], ["C", "2i", 0.0848, 0.6018, 0.7943], ["C", "2i", 0.1071, 0.8567, 0.1358], ["C", "2i", 0.1205, 0.8616, 0.7281], ["C", "2i", 0.2724, 0.7174, 0.2588], ["C", "2i", 0.2724, 0.8746, 0.7853], ["C", "2i", 0.3145, 0.7723, 0.4013], ["C", "2i", 0.3739, 0.6615, 0.1767], ["C", "2i", 0.4369, 0.2865, 0.6186], ["C", "2i", 0.4635, 0.7715, 0.4636], ["C", "2i", 0.4795, 0.3427, 0.7608], ["H", "2i", 0.0973, 0.1482, 0.9636], ["H", "2i", 0.1001, 0.9507, 0.692], ["H", "2i", 0.118, 0.3648, 0.2969], ["H", "2i", 0.2444, 0.8091, 0.4546], ["H", "2i", 0.3443, 0.6271, 0.081], ["H", "2i", 0.3747, 0.9766, 0.7948], ["H", "2i", 0.4113, 0.3824, 0.8133], ["H", "2i", 0.4952, 0.8091, 0.5585], ["O", "2i", 0.2547, 0.7167, 0.8271], ["N", "2i", 0.0552, 0.2096, 0.9217], ["N", "2i", 0.1172, 0.7153, 0.1937], ["N", "2i", 0.1475, 0.3846, 0.9071], ["S", "2i", 0.2628, 0.0608, 0.1375], ["Cl", "2i", 0.2493, 0.2871, 0.543]]}}, "measured": ["Measured at 100 K: a = 8.524 Å, b = 8.640 Å, c = 9.307 Å, α = 91.43°, β = 90.25° and γ = 116.06° (Acta Crystallographica E, 2004; COD 2203280). The relaxed volume is 3.9% smaller. In the measured cell, the relaxed fractional coordinates put every atom but H within 0.07 Å of its measured place, and every H within 0.26 Å. A measured place of H is often rough, above all where it was found with X-rays, which hardly see H and put it too near the atom that it is bonded to."], "notes_on_the_results": {"notes": ["DFT reaches this structure both by itself and after a learned potential has taken the relaxation's first steps. No distortion of lower symmetry was looked for, except any that an order of spins or orbitals brings, so the crystal may be unstable against one.", "The strongest bonds, judged by their lengths, form separate C₁₂H₈ON₃SCl groups, and the shortest contact between those is H–N at 2.23 Å. Between atoms other than H it is C–N at 3.24 Å.", "No moments survive from a start with parallel spins.", "The band gap is indirect, from Γ to the zone-boundary point k = (0, 0.5, −0.5). The least direct gap lies at the zone-boundary point k = (0, 0.5, −0.5). Here k is in the reciprocal axes of the conventional cell."]}, "run_times": {"relaxation_and_ground_state": ["The learned potential PET-MAD, first guess at the structure, which DFT may not use (52 atoms): 29 s on 4 vCPUs (AMD EPYC).", "r²SCAN+rVV10 single point, 2 runs (52 atoms, 3×3×3 k-mesh, spin-polarised): 22 to 25 s each on 16 vCPUs (Intel Xeon).", "r²SCAN+rVV10 relaxation, 5 runs (52 atoms): from 16 s (3×3×3 k-mesh, 2 steps) to 54 s (3×3×3 k-mesh, 14 steps) on 16 vCPUs (Intel Xeon), summing to 3.2 min.", "r²SCAN+rVV10 single point with band energies, 3 runs (52 atoms, 3×3×3 k-mesh): from 18 s (bands at 30 k-points) to 52 s (bands at 106 k-points) on 16 vCPUs (Intel Xeon), summing to 97 s.", "Together these used 91 vCPU-minutes."]}}